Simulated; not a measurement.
{"film": "amorphous In–Sn oxide (In:Sn = 1:1)", "defect": "one H in an oxygen vacancy", "series": "Single H atoms in oxygen vacancies in amorphous In–Sn oxide (In:Sn = 1:1), from site to site", "method": "Plane-wave PAW DFT in our DFT code, at the one k-point (¼, ¼, ¼) and at the film's own fixed lattice. r²SCAN found the structures, with the middle of a smooth cutoff at 330 eV in the searches and then at 540 eV. HSE06, DD-PBE0 and HISS are single points at those structures, at 510 eV. DD-PBE0 has 1/ε∞ = 0.252 of exact exchange, by the film's calculated ε∞, and HISS is a double range-separated hybrid. An even number of electrons was relaxed without spin, and then tested for a lower magnetic state in r²SCAN, but in the hybrids only at saddles with a narrow gap. \"HSE06, relaxed\" is no single point, but has each structure converged again in HSE06. At each charge DFT relaxed starting structures about the site, and for a full shell that stayed there a learned potential proposed more. The lowest form at the site was taken, which needn't be the lowest in the cell. Where hops were searched, it then settled, step by step, into any lower minimum that it reaches with its electrons kept, either over less than 0.2 eV or, if that minimum is no hop away, by a way no higher than its lowest hop. Values are for the settled form unless they say otherwise. Only forms with the H on metal were searched, and a hydroxyl beside trapped electrons may lie lower, as one did by 1.1 eV in r²SCAN in a cell of amorphous SnO₂. Further electrons count as the defect's if a metal within 4.2 Å of the H has a good share of them, so their trap may be a new bond beside it. Some starts at −1 moved metals, an O or the H by 1 to 3 Å to make room for one, and how fast such a form arises is unknown. The learned potential followed up only the first round of those starts, and only where that gave a new or lower form. A formation energy has the Fermi level at the conduction edge, counts O from ½O₂ and H from ½H₂ at rest, and has Kumagai and Oba's correction for a charge's images. A level (q/q′) is the Fermi level at which those charges tie. Levels are counted from the same method's conduction edge in the perfect cell, with its atoms at rest, so a negative one is in the gap and a positive one in the band. That edge is at Γ, from a 2×2×2 mesh. Electrons that spread over more than a quarter of the atoms are the band's, and give no value. Atoms' shares and charges, lengths and harmonic wavenumbers are r²SCAN's. A free energy adds the ideal gas and three modes for each atom that comes or goes, and no other change in the film's vibrations or edges. To see whether the glass itself had relaxed, each full shell's form was undone, with any missing O put back in the best of up to 25 holes. A form one hop away wasn't, and may include such a gain. It's the end of one of the lowest few hops, and others may end lower. A metal counts as bonded to O and to H within 2.65 and 2.45 Å for In and 2.6 and 2.35 Å for Sn. A bond to O is broken or made if it passes that by 0.15 Å on both sides. Coordinates are in Å from the O, the vacant site, the H or the middle of two H.", "film's_making": "The film is modelled by 6 cubic and periodic cells of 154 atoms, with no surface and no hydrogen of their own. They're fully oxidised (In at +3, Sn at +4), so no cation dopes them, and they have no carriers. A learned potential cooled each from a melt, at 30 K/ps from 1,900 to 700 K, at no pressure. Its cations began mixed at random, and cells so small can't show whether they would separate. 1 more of this film's cells was dropped for beginning to crystallise. r²SCAN relaxed the cells to zero pressure, though a cube keeps a shear stress, mostly of 1 to 2 GPa, and aged them: it put a vacancy (neutral, and +2) or a proton at each O, or a hydride beside each metal atom, relaxed, undid that and relaxed again, and kept forms that were over 0.04 eV lower with no O–O or metal–metal bond. A wider search can still find lower ones. A sputtered or ALD film isn't made so, and its structure may differ.", "known_errors": "A random sample of defects was repeated, across some tens of amorphous oxides of In or Sn with various other cations. At the same structures, 34 r²SCAN levels differed in VASP by 0.03 eV, and 70 formation energies by 0.05 (root mean squares; 2 and 4% of the gap). From each method's conduction edge, 136 levels lay on average 0.53 eV higher in r²SCAN than in the RPA with G₀W₀'s edge, and 0.38 higher in HSE06 (20 and 14% of G₀W₀'s gap). DD-PBE0's and HISS's differed from the RPA's by 2 and 4% of it (root mean squares), though their gaps are 19 and 23% wider. None of those was a one-electron level, or that of a hydroxyl's own search. The following tests are of the same methods in amorphous In–Ga–Zn oxides, and not in this film. At 34 sites r²SCAN's search was repeated with twice the effort and another seed. Of their 60 forms, 49 kept their energy within 0.05 eV. Seven came out lower, by up to 0.4 eV (about 30% of r²SCAN's gap), and four higher, by up to 0.75. Forms in five compositions were relaxed again in cells eight times as large, in r²SCAN at the lower cutoff and with no new search. Some bare vacancies then gave their electrons to the band, and fell by 0.4 to 1.5 eV (30% of r²SCAN's gap or more), so the small cell can hold forms that a film wouldn't. They were all three neutral ones whose filled level lay within 0.3 eV of the conduction edge, three of 13 from there to 0.7, and seven of nine at +1 within 0.6, but none of 13 deeper forms. With electrons kept at the defect, 39 levels moved by 0.05 eV (root mean square; 4% of that gap), and 81 formation energies by 0.06, but 20 others, in which more than five atoms move over 0.5 Å, by 0.18 (15%). Those tests were made before starts that rearrange the film were added at −1. With about twice the starts, that form's energy then stayed within 0.05 eV at 11 of 16 sites, fell at two, by up to 0.7 eV (about half of r²SCAN's gap), and rose at three, by up to 0.5. In cells eight times as large, 20 forms with two electrons trapped beside one H were relaxed again too. Five of the nine whose filled level lay over r²SCAN's conduction edge or within 0.3 eV of it gave them to the band, but none of 11 deeper ones. With their electrons kept, their levels moved by 0.05 eV (root mean square; 3% of r²SCAN's gap).", "lab_check": "Nothing that this method gives for defects in this film has been checked against measurements. Against six measured amorphous oxides with Sn or Mg, HSE06's gaps were on average 31% too narrow, and HISS's and DD-PBE0's 12 and 15% off (root mean squares). What follows is of the same method in oxides of In, Ga and Zn alone. We found no measured thermodynamic level or formation energy of this defect in an amorphous film, so those and their trends with composition are unchecked. In crystalline ZnO, r²SCAN makes H on an O site a shallow donor, as is observed. Five of hydrogen's harmonic wavenumbers in crystalline ZnO and In₂O₃ were 5.3% from measured ones in r²SCAN (root mean square, with the stretches' anharmonicity taken out), which just misses our bar of 5%. This defect's two were 8% low and 5% high. HSE06's gap of amorphous InGaZnO₄ is 21% under measured ones, and DD-PBE0's and HISS's are 8 to 9% over.", "cell": {"atoms": "In28 Sn28 O98", "side_Å": 12.67, "film's_density_g/cm³": 6.7}, "site": "cell 1, site 144 (InSn2), an O that was chosen at random, apart from its cell's others", "that_O_in_the_perfect_film": {"its_metals_(and_how_many_O_each_has)": "Sn at 2.01 Å (6 O), In at 2.12 Å (5 O), Sn at 2.13 Å (6 O)", "Bader_charge_e": -1.27, "electron's_potential_energy_over_the_mean_at_O_eV": 0.13, "atoms_within_3.5_Å_xyz": "O 0.00 0.00 0.00; Sn -1.93 0.55 -0.13; In 1.02 -1.75 0.63; Sn 0.13 -0.49 -2.07; O -1.01 1.19 -1.99; O -1.97 -1.26 -1.48; O 0.91 -2.22 -1.42; O 1.25 -0.93 2.56; O 1.40 2.52 -0.98; O -0.78 -2.71 1.23; O 1.94 0.19 -2.60; O -2.68 0.67 1.75; O -1.94 2.64 -0.01; O 3.36 0.01 0.02"}, "cell's_gap_eV": {"r²SCAN": 1.35, "HSE06": 2.33, "DD-PBE0": 3.04, "HISS": 3.32, "HSE06, relaxed": 2.41}, "calculated_static_permittivity_in_the_correction": 15.3, "charges": [{"charge": "+1", "starting_structures": "28", "hydrogen_is": "H on metal", "hydrogen": [{"nearest_O_Å": 2.649, "its_metals": "Sn at 1.76 Å (6 O)", "Bader_charge_e": -0.4}], "from_the_chosen_site_Å": 0.6, "film's_change": {"furthest_move": "O by 1.19 Å", "move_over_0.5_Å": "4 O and 1 Sn", "bonds_broken": "2 Sn–O", "bonds_made": "1 In–O and 2 Sn–O"}, "atoms_within_3.5_Å_xyz": "H 0.00 0.00 0.00; Sn -1.72 0.21 -0.32; In 1.73 -1.82 0.05; O -0.60 1.07 -2.35; O 1.64 -1.08 2.04; Sn 0.36 -0.60 -2.81; O -2.39 -1.56 0.53; O -1.46 -1.41 -2.07; O -1.64 2.45 -0.45; O 0.06 -3.03 0.53; O 1.66 2.32 -1.41; O 1.29 -2.14 -1.97; O -2.79 0.89 1.31; O -0.04 1.68 2.74; O 3.34 -0.25 -0.46; In 0.19 -0.35 3.40; Sn 0.05 3.38 -0.87", "H's_wavenumbers_cm⁻¹": [1632, 720, 610], "formation_energy_eV": {"r²SCAN": 2.43, "HSE06": 2.45, "DD-PBE0": 2.76, "HISS": 3.1, "HSE06, relaxed": 2.51}, "of_which_the_images'_correction_in_r²SCAN_eV": 0.08, "a_lower_form_one_hop_away": {"hop": "from H on metal to a hydroxyl", "barrier_in_r²SCAN_eV": 0.98, "formation_energy_eV": {"r²SCAN": 1.53, "HSE06": 1.52, "DD-PBE0": 1.85, "HISS": 2.38, "HSE06, relaxed": 1.58}, "notes": ["This site's list of hops leaves it out, as its search keeps only one for each place and each highest saddle.", "As an exception, this one was undone too, in r²SCAN at the lower cutoff, which showed no gain of the film's own of over 0.05 eV."]}, "to_add_for_a_free_energy_eV": {"for its O, against 0.2 bar of O₂": {"100 °C": -0.4}, "for its H, against 0.05 bar of H₂": {"100 °C": 0.3}, "note": "Those two gases can't be in equilibrium together. In H₂, water sets a far lower potential for O, which wasn't calculated."}}, {"charge": "0", "starting_structures": "9, of which 6 gave electrons to the conduction band", "hydrogen_is": "H on metal", "hydrogen": [{"nearest_O_Å": 2.494, "its_metals": "In at 1.88 Å (4 O), Sn at 2.02 Å (5 O)", "Bader_charge_e": -0.47}], "trapped_electrons": {"of_the_highest_filled_level": "Sn with 5 O has 32% (and gains 0.61 e)"}, "from_the_chosen_site_Å": 0.5, "film's_change": {"furthest_move": "O by 0.52 Å", "move_over_0.5_Å": "1 O"}, "trapped_electrons'_Kohn–Sham_level_eV": {"r²SCAN": 0.12, "HSE06": -0.42, "DD-PBE0": -1.09, "HISS": -1.07, "HSE06, relaxed": -0.46}, "formation_energy_eV": {"r²SCAN": 3.84, "HSE06": 3.71, "DD-PBE0": 3.72, "HISS": 4.06, "HSE06, relaxed": 3.71}}, {"charge": "−1", "starting_structures": "71, of which 42 gave electrons to the conduction band, 1 went to another place or bonding and 1 trapped their charge elsewhere in the film", "hydrogen_is": "H on metal", "hydrogen": [{"nearest_O_Å": 2.493, "its_metals": "In at 1.84 Å (4 O), Sn at 1.96 Å (5 O)", "Bader_charge_e": -0.46}], "trapped_electrons": {"of_the_highest_filled_level": "Sn with 4 O has 36% (and gains 1.08 e)"}, "from_the_chosen_site_Å": 0.79, "film's_change": {"furthest_move": "O by 0.78 Å", "move_over_0.5_Å": "1 O"}, "atoms_within_3.5_Å_xyz": "H 0.00 0.00 0.00; In 0.41 -1.59 0.83; Sn -0.60 -0.41 -1.82; O 0.24 -2.15 -1.23; O -1.51 1.37 -1.57; O 1.26 0.31 -2.32; O 2.72 0.15 0.33; Sn -2.65 0.69 0.60; O 0.74 2.65 -0.59; O 0.52 -0.81 2.82; O -2.53 -1.26 -1.32; O -1.37 -2.58 1.44; In 2.42 2.31 0.61; Sn 3.08 -0.39 -1.57", "H's_wavenumbers_cm⁻¹": [1461, 1150, 682], "trapped_electrons'_Kohn–Sham_level_eV": {"r²SCAN": 0.22, "HSE06": -0.29, "DD-PBE0": -0.96, "HISS": -0.82, "HSE06, relaxed": -0.39}, "formation_energy_eV": {"r²SCAN": 4.41, "HSE06": 4.07, "DD-PBE0": 3.76, "HISS": 4.04, "HSE06, relaxed": 4.0}, "of_which_the_images'_correction_in_r²SCAN_eV": 0.1, "to_add_for_a_free_energy_eV": {"for its O, against 0.2 bar of O₂": {"100 °C": -0.4}, "for its H, against 0.05 bar of H₂": {"100 °C": 0.32}, "note": "Those two gases can't be in equilibrium together. In H₂, water sets a far lower potential for O, which wasn't calculated."}}], "level_(+1/−1)_from_the_conduction_edge_eV": {"r²SCAN": 0.99, "HSE06": 0.81, "DD-PBE0": 0.5, "HISS": 0.47, "HSE06, relaxed": 0.75}, "that_level_with_the_lower_forms_one_hop_away_eV": {"r²SCAN": 1.44, "HSE06": 1.27, "DD-PBE0": 0.95, "HISS": 0.83, "HSE06, relaxed": 1.21}, "stable_charge_at_the_conduction_edge,_before_any_hop": {"r²SCAN": "+1", "HSE06": "+1", "DD-PBE0": "+1", "HISS": "+1", "HSE06, relaxed": "+1"}, "those_methods_agree_on_it": true, "formation_energy_of_this_site's_vacancy_with_no_H,_before_any_settling_elsewhere,_by_charge_eV": {"+2": {"r²SCAN": 2.15, "HSE06": 2.41, "DD-PBE0": 3.05, "HISS": 3.78, "HSE06, relaxed": 2.48}, "0": {"r²SCAN": 2.96, "HSE06": 2.8, "DD-PBE0": 2.82, "HISS": 3.27, "HSE06, relaxed": 2.81}}, "energy_of_filling_it_from_H₂,_for_each_H,_with_electrons_at_the_conduction_edge_eV": {"from charge 0 to +1": {"r²SCAN": -0.52, "HSE06": -0.36, "DD-PBE0": -0.06, "HISS": -0.18, "HSE06, relaxed": -0.3}, "from charge +2 to +1": {"r²SCAN": 0.29, "HSE06": 0.04, "DD-PBE0": -0.29, "HISS": -0.68, "HSE06, relaxed": 0.03}}, "notes": ["At charge 0, in r²SCAN, HSE06 and relaxed HSE06, the highest filled level lies over the conduction edge or within 0.6 eV of it, so in a larger cell the band may take its electrons.", "At charge −1, in r²SCAN and HSE06, the highest filled level lies over the conduction edge or within 0.3 eV of it, so in a larger cell the band may take its electrons."], "note_on_the_runs": "A run of rough relaxations has up to four, with the time of all and the steps of the longest.", "run_times": ["rough r²SCAN relaxations of a search, in our DFT code, 53 runs (154 atoms): 90 to 1,950 s each on 4 vCPUs (AMD EPYC, AMD EPYC 9755, Intel Xeon).", "relaxations with a learned potential, and not DFT, 2 runs (154 atoms): 5 to 9 s each on one shared H100.", "r²SCAN relaxation and single point, in our DFT code, 6 runs (154 atoms): 182 to 333 s each on 8 vCPUs (AMD EPYC, Intel Xeon).", "single points in HSE06, DD-PBE0, HISS, with the search for lower states, in our DFT code, 5 runs (154 atoms): 35 to 117 s each on one H100.", "HSE06 relaxation and single point, in our DFT code, 5 runs (154 atoms): 22 to 47 s each on one H100.", "r²SCAN force constants by finite differences, in our DFT code, 3 runs (154 atoms): 222 to 421 s each on 8 vCPUs (AMD EPYC 9755, Intel Xeon).", "the molecule O₂ in each method, in our DFT code (2 atoms): 72 s on one H200.", "the molecule H₂ in each method, in our DFT code (2 atoms): 55 s on one H200.", "r²SCAN saddle search and single point, in our DFT code (154 atoms): 309 s on 8 vCPUs (Intel Xeon).", "single points in r²SCAN, HSE06, DD-PBE0, HISS, with the search for lower states, in our DFT code (154 atoms): 113 s on one H100.", "single points in HSE06, with the search for lower states, in our DFT code (154 atoms): 34 s on one H100."]}